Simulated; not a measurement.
{"material": "amorphous C₄₈H₂₇B₂₅ at 2.213 g/cm³", "nominal_atomic_percent": {"B": 25.0, "C": 48.0, "H": 27.0}, "how_its_cells_were_made": "Learned potentials (NEPs) cooled 6 melts of about 123 atoms (starting temperature 3500 to 4000 K) at 33 to 560 K/ps, at the stated density. Of several coolings of each, the amorphous one of lowest energy was annealed by the learned potential PET-MAD. The amorphous ones were 6 from NEP89. VASP, in r²SCAN+rVV10 without spin, then relaxed each glass's atoms at 0 K. Springs hindered gas molecules from forming while it was hot. The density is an input. So fast a quench leaves far more dangling bonds than a real film has, and the composition may really crystallise or unmix.", "cell": "Number 6 of 6. One cell's values scatter about the glass's.", "atoms_in_the_cell": {"B": 31, "C": 59, "H": 33}, "structure": {"method": "A learned potential's quench, last relaxed in r²SCAN+rVV10 by our DFT code.", "cubic_cell_side_angstrom": 9.315, "positions_angstrom": {"B": [[2.66, 8.62, 4.97], [6.74, 3.14, 2.04], [0.99, 7.52, 9.1], [0.59, 6.48, 5.94], [2.77, 3.03, 5.92], [0.67, 5.31, 8.3], [4.76, 8.04, 9.12], [3.75, 8.29, 7.8], [6.39, 0.44, 3.54], [4.39, 2.52, 7.0], [7.52, 5.12, 0.44], [2.83, 1.6, 9.25], [7.7, 1.71, 9.14], [0.26, 3.12, 4.88], [3.23, 7.2, 9.09], [5.37, 8.92, 1.14], [5.93, 0.06, 7.56], [7.88, 4.95, 6.47], [6.33, 5.6, 4.36], [4.41, 1.52, 2.25], [6.2, 5.31, 2.44], [7.74, 7.64, 1.49], [0.25, 3.04, 2.28], [2.89, 0.98, 5.54], [8.02, 6.84, 3.78], [6.14, 3.66, 4.8], [2.22, 6.67, 3.51], [1.95, 7.22, 6.56], [0.73, 4.43, 4.09], [1.12, 4.61, 5.8], [0.46, 8.23, 3.85]], "C": [[6.25, 7.9, 1.93], [9.05, 0.0, 2.98], [0.07, 6.21, 0.07], [6.94, 7.91, 5.72], [5.55, 6.59, 1.95], [5.93, 8.26, 3.48], [3.8, 7.96, 1.13], [2.94, 1.8, 6.83], [2.07, 1.92, 1.15], [8.4, 3.95, 2.71], [2.67, 4.49, 6.16], [4.36, 1.37, 9.13], [8.44, 4.06, 4.11], [2.09, 1.72, 7.98], [6.52, 2.18, 0.83], [0.8, 8.49, 0.93], [7.88, 9.1, 5.8], [9.24, 1.37, 6.87], [4.46, 7.58, 6.6], [6.12, 3.12, 9.0], [2.91, 1.88, 2.27], [8.81, 8.78, 1.59], [8.43, 0.14, 7.12], [9.3, 6.89, 4.53], [3.37, 6.04, 2.76], [7.43, 4.6, 1.88], [0.7, 2.32, 1.06], [2.39, 2.37, 3.45], [3.25, 7.37, 5.75], [1.14, 2.98, 3.48], [6.8, 4.27, 8.67], [4.18, 6.82, 1.98], [7.88, 0.8, 3.52], [7.92, 6.63, 0.27], [2.1, 7.88, 8.02], [4.6, 0.16, 8.27], [3.19, 2.35, 4.61], [9.04, 1.84, 5.61], [3.84, 4.7, 3.16], [6.64, 7.24, 4.37], [7.44, 4.63, 4.99], [6.59, 5.0, 7.41], [9.26, 2.04, 9.2], [7.32, 0.52, 8.13], [5.29, 1.62, 3.51], [0.69, 1.77, 8.01], [2.04, 4.78, 8.95], [4.79, 2.7, 8.46], [0.05, 5.21, 6.84], [1.11, 5.88, 4.26], [5.25, 1.22, 1.02], [6.01, 3.02, 3.38], [4.56, 2.04, 4.66], [3.33, 5.63, 8.97], [5.29, 4.52, 3.52], [5.33, 2.6, 5.77], [8.16, 0.83, 4.97], [5.67, 8.48, 6.3], [2.0, 8.22, 3.63]], "H": [[7.31, 9.02, 8.88], [8.35, 0.31, 1.05], [5.35, 9.26, 5.6], [3.93, 5.47, 8.07], [3.7, 0.07, 5.02], [5.7, 4.68, 6.87], [3.15, 8.77, 1.41], [3.98, 5.24, 0.44], [3.21, 4.36, 3.96], [1.89, 8.97, 8.05], [4.13, 3.49, 8.85], [1.81, 0.25, 5.53], [8.19, 6.7, 2.55], [4.83, 6.59, 6.87], [7.55, 7.07, 8.66], [8.01, 1.81, 3.14], [9.05, 8.64, 7.52], [3.42, 6.66, 4.92], [2.28, 3.78, 8.58], [7.36, 7.18, 6.41], [4.85, 8.18, 3.6], [0.52, 0.76, 2.87], [6.21, 1.98, 6.02], [5.59, 7.2, 9.01], [3.3, 5.06, 5.5], [1.4, 0.08, 0.82], [2.28, 8.95, 2.88], [0.46, 5.93, 1.06], [3.64, 4.03, 2.31], [1.8, 4.62, 0.69], [6.43, 6.05, 7.66], [2.83, 4.84, 7.15], [1.36, 7.87, 1.63]]}}, "density": {"method": "It's an input.", "g_per_cm3": 2.21}, "pressure": {"method": "The static pressure at that density, in r²SCAN+rVV10 by our DFT code.", "known_error": "It was within 1.5 GPa of VASP's in 19 films. It depends on the quench, and isn't a prediction of a deposited film's stress.", "caution": "Some of these results are doubtful; see the notes after them.", "gpa": 12.6, "notes_on_the_results": {"caution": ["At this density the quenched network is strongly compressed, so the values below aren't those of a film that is free of stress."]}}, "thermal_conductivity": {"method": "Calculated by the harmonic theory of Allen and Feldman, in r²SCAN+rVV10 without spin, by our plane-wave PAW DFT code. That relaxed the cell's atoms again at its volume, to 0.003 eV/Å, and found its force constants by perturbation theory, at 500 eV and the k-point (¼, ¼, ¼). They were interpolated to 4×4×4 wavevectors. The long-ranged forces of the Born charges are left out in this cell, where the filled and empty levels at that k-point, which may be a defect's, lie within 0.5 eV, and the levels there are smeared by 0.05 eV. A mode's diffusivity sums its couplings to the others by the heat flux, and we gave that sum's delta function a Gaussian's standard deviation of 2.5 meV, which is four spacings of the lower half of the modes. The modes have Bose–Einstein statistics, and the structure is frozen at every temperature. Anharmonicity, the long free paths of sound waves, any electrons' heat and a film's interfaces are left out.", "known_error": "It failed its check, and can read far too low. For 17 films of silicon nitride, silicon and carbon at room temperature, it gave a median 0.7 of the measured value, and 0.4 to 1.0 for eight in ten. It told them apart no better than one constant does. Hydrogenated silicon came out at a third of the measured value, and a bulk diamond-like carbon at under a tenth. Three carbon films read 0.8 to 1.5 at room temperature, and 0.4 to 0.9 at 100 K.", "cautions": ["Some of these results are doubtful; see the notes after them."], "at_300_k_w_per_m_k": 1.53, "along_x_y_and_z_at_300_k_w_per_m_k": [1.65, 1.21, 1.74], "by_temperature_w_per_m_k": {"100 K": 0.446, "150 K": 0.772, "200 K": 1.07, "250 K": 1.32, "300 K": 1.53, "400 K": 1.84, "500 K": 2.04, "600 K": 2.18}, "notes_on_the_results": {"cautions": ["In this cell, halving or doubling the Gaussian changes the value at 100 K by 20%."]}}, "run_times": ["r²SCAN+rVV10 relaxation, perturbation theory and Allen–Feldman sums in our DFT code (123 atoms): 372 s on 16 vCPUs (AMD EPYC)."]}